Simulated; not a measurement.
{"formula": "Au2RuBr6", "space_group": "C2/c", "property": "orbital make-up of the electronic states", "method": {"name": "r²SCAN+rVV10, with Löwdin's projections of the states", "program": "our DFT code", "known_error": "In our tests on 61 crystals, our DFT code and VASP agreed within 0.05 eV on a centre and 1 point on a share nine times in ten, but another choice of orbitals often changes a share by 10 to 60% of itself, and typically moves a centre by 0.1 eV, or by 0.3 for an early metal's d and 0.7 for a metal's p."}, "notes": ["Our DFT code projects the states on free atoms' orbitals, made orthogonal by Löwdin's method, and our own script averages over energy, so counts and shares are approximate.", "A shell's centre is the mean energy of the middle 80% of its filled states, over all its element's atoms, and its marks are the means around their 10% and 90% points. Its count includes its share of the bonds, so a formally empty shell has one too.", "Energies are from the Fermi level, and states are counted down to −12 eV, or −17 for Br 4p. A shell may have gaps between its marks, so its centre is a mean and needn't be a level. Weight in a distant band can pull a mark far out, and the centre too.", "Densities of states are of both spins, and are converged to about 5%, except beside narrow peaks and in dips. Those at the Fermi level are averaged over about 0.1 eV, so beside a steep edge they take in its tail.", "The rest of the states lies in shells that aren't named, such as most elements' outer s, or in no orbital, as between the atoms. Most metals' empty p shells aren't projected on, so their neighbours' counts and shares take in part of that weight.", "These states are calculated without spin–orbit coupling, which would split Au 5d and Br 4p.", "The remaining notes are on the crystal's structure and ground state.", "Without a U, r²SCAN+rVV10 can turn an insulating oxide or halide with moments into a metal.", "The magnetic orders were compared without spin–orbit coupling, which is strong on Ru, and can change which is lowest.", "r²SCAN+rVV10 can give a metal moments that are too large, or that the real one lacks, and can choose the wrong order."], "caution": "The crystal's structure or ground state is in some doubt; see the notes after the results.", "values": {"filled_shells": {"Au 5d": {"electrons_per_atom": 9.7, "centre_eV": -2.77, "lower_mark_eV": -4.8, "upper_mark_eV": -1.2}, "Ru 4d": {"electrons_per_atom": 6.6, "centre_eV": -3.08, "lower_mark_eV": -5.1, "upper_mark_eV": -0.5}, "Br 4p": {"electrons_per_atom": 5.2, "centre_eV": -3.01, "lower_mark_eV": -5.4, "upper_mark_eV": -1.0}}, "states_at_the_fermi_level_per_eV_per_atom": 0.24, "mean_states_per_eV_per_atom_in_ranges_from_the_fermi_level": {"−1.5 to 0 eV": 0.88, "−0.3 to 0 eV": 0.33, "0 to 0.3 eV": 0.38, "0 to 1.5 eV": 0.17}, "shares_at_the_fermi_level_percent": {"Ru 4d": 43, "Br 4p": 41, "Au 5d": 12, "the rest": 4}, "states_at_the_fermi_level_per_eV_per_atom_of_its_element": {"Au 5d": 0.12, "Ru 4d": 0.92, "Br 4p": 0.15}}, "structure": {"cell": {"a": 12.577, "b": 13.032, "c": 6.161, "beta": 91.12}, "sites": [["Au", "8f", 0.1175, 0.0021, 0.3124], ["Ru", "4e", 0, 0.4225, 0.25], ["Br", "8f", 0.1099, 0.4323, 0.591], ["Br", "8f", 0.121, 0.2998, 0.0988], ["Br", "8f", 0.1235, 0.1453, 0.5681]], "relaxed_in": "r²SCAN+rVV10", "starting_structure": "a calculated one from the Alexandria database"}, "ground_state": {"method": "r²SCAN+rVV10", "program": "our DFT code", "energy_above_hull_meV_per_atom": 53, "magnetic_order": "antiferromagnetic", "kind_of_order_is_decided_in_this_method": false}, "notes_on_the_results": {"notes": ["Within 1.5 eV of the Fermi level the density of states, per eV and atom and averaged over about 0.1 eV, is highest (1.43) at the lower end of that range. Unaveraged, it is under 0.002, as in a gap or a very light band, from about +0.61 to +1.41 eV.", "The remaining notes are on the crystal's structure and ground state.", "The magnetic order is undecided, since the lowest states are too close to rank with confidence.", "In its magnetic order, a distortion shifts atoms by up to 0.02 Å, which is averaged out in the structure that is given."]}, "run_times": {"this_property": ["Our DFT code, r²SCAN+rVV10 single point with density of states (36 atoms, 72 k-points, 352-point k-mesh for the density of states, spin-polarised): 10 min on 16 vCPUs (Intel Xeon)."]}}